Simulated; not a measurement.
{"formula": "Tl2PmTbSe4", "space_group": "P2/m", "property": "refractive index and optical absorption", "method": {"name": "r²SCAN+rVV10 by independent particles, moved to HSE06's gap, without excitons, local fields, phonons or spin–orbit coupling", "program": "our DFT code", "known_error": "We have no test with 4f electrons held in the core, and in our tests on 54 other crystals with direct gaps over 1.2 eV, it missed the refractive index measured below the gap by 3% on average."}, "notes": ["If p, d or f levels of Tl form a band edge, spin–orbit coupling mixes them, which can brighten a weak or forbidden transition, though not one that parity forbids, and can shrink the spread between polarisations. The 4f electrons of Pm and Tb are held in the core, so every transition from or to them is missing, and the real crystal can absorb light below these onsets.", "The onsets share the error of HSE06's gap. In our tests on six semiconductors with 4f electrons in the core, HSE06's gap was narrower than the measured one, mostly an edge of absorption, by 0.35 eV on average and by up to 0.6.", "Coordinates of k are in the reciprocal axes of the conventional cell.", "The remaining notes are on the crystal's structure and ground state.", "Pm and Tb are calculated as trivalent, with their 4f electrons held in the core, so those moments and levels are left out. Their PAW files are pslibrary's, regenerated with an added f projector that was set by agreement with VASP.", "The gap in r²SCAN+rVV10 is typically 20 to 30% too narrow, by our tests.", "The ground state's values with spin–orbit coupling are our DFT code's without it, plus the changes that VASP finds in r²SCAN, since our DFT code can't add it with our PAW files that hold 4f electrons in the core."], "caution": "Some of these results are doubtful; see the notes after them.", "values": {"refractive_index_at_long_wavelengths": 2.74, "electronic_permittivity": 7.48, "refractive_index_at_589_nm": 3.0, "refractive_index_at_589_nm_by_polarisation": {"along b": 2.97, "along a": 2.97, "perpendicular to the ab plane": 3.05}, "birefringence_at_long_wavelengths": 0.067, "birefringence_at_589_nm": 0.087, "abbe_number": null, "onset_of_direct_absorption_at_1_per_μm_eV": 2.73, "onset_above_band_gap_eV": 1.11, "onset_of_direct_absorption_at_10_per_μm_eV": 3.48, "direct_absorption_at_589_nm_per_μm": 0.016, "efficiency_of_an_ideal_solar_cell_0.5_μm_thick_by_direct_absorption_percent": 5.0}, "structure": {"cell": {"a": 7.27, "b": 4.196, "c": 8.055, "beta": 107.49}, "sites": [["Tl", "1a", 0, 0, 0], ["Tl", "1e", 0.5, 0.5, 0], ["Pm", "1f", 0, 0.5, 0.5], ["Tb", "1g", 0.5, 0, 0.5], ["Se", "2m", 0.2421, 0, 0.7107], ["Se", "2n", 0.2691, 0.5, 0.2918]], "relaxed_in": "r²SCAN+rVV10", "starting_structure": "a calculated one from the Alexandria database"}, "ground_state": {"method": "r²SCAN+rVV10", "program": "our DFT code", "energy_above_hull_meV_per_atom": 2, "magnetic_order_without_4f_moments": "none"}, "notes_on_the_results": {"notes": ["Every transition is moved up by 0.33 eV, which makes the least direct gap 1.75 eV, as in HSE06. The band gap in HSE06 is 1.62 eV, and without phonons nothing is absorbed between the two.", "The transition across r²SCAN+rVV10's least direct gap, at the zone-boundary point k = (0, 0, 0.5), is weak: its Kane energy 2|p|²/m is 0.02 eV, as a mean over polarisations. The first transition at that point whose mean Kane energy is 1 eV or more lies 1.77 eV higher.", "Direct absorption that is under 1 per μm, but can still matter in a thick piece, begins at the least direct gap of 1.75 eV.", "Some polarisation reaches 1 per μm at 2.68 eV, and at 2.82 eV all of them do, a spread of 0.15 eV. The first polarisation lies nearly perpendicular to the ab plane and the last along b, 90° apart.", "Up to 9 eV, the mean ε₂, smoothed by 0.1 eV, has peaks of 14 at 3.9 eV, 15 at 4.9 eV and 3.3 at 8.2 eV.", "Light of 589 nm lies above the direct gap, so the index there is the real part of a complex one, which we haven't tested and which can change fast with the wavelength. The mean index rises by 0.2577 from 656 to 486 nm, for an Abbe number of 7.8, which doesn't count, since the crystal absorbs at or near those wavelengths.", "Sunlight (AM1.5G) offers 24.9 mA/cm² above the band gap of 1.62 eV, of which a film 500 nm thick on a mirror, with no reflection at its front, absorbs 4.3 by direct transitions. With only the radiative loss of a perfect absorber with that gap, a film's efficiency would be 5.0%."]}, "run_times": {"this_property": ["Our DFT code, HSE06 single point with band energies (8 atoms, 72 k-points, bands at 5 k-points): 1.9 min on 16 vCPUs (AMD EPYC).", "Our DFT code, r²SCAN+rVV10 single point with independent-particle optics (8 atoms, 72 k-points, 36-point k-mesh for the optics, 108 bands, k·p interpolation between the k-points): 2.2 min on 4 vCPUs (Intel Xeon).", "Our DFT code, r²SCAN+rVV10 single point with independent-particle optics (8 atoms, 72 k-points, 1 k-point for the optics, 24 empty bands): 54 s on 4 vCPUs (Intel Xeon).", "Together these used 44 vCPU-minutes."]}}